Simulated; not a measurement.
{"formula": "CuGeO3", "space_group": "Pmma", "property": "dielectric response", "method": {"name": "r²SCAN+rVV10 finite displacements for the vibrations and the Born charges, by forces and Berry phases, and HSE06 perturbation theory for the electronic permittivity, at 0 K, in its magnetic order", "program": "our DFT code", "known_error": "In our tests of this method on magnetic insulators in which HSE06 gave a value, most of them with a U, the electronic permittivity was typically 5% from the measured one (12 crystals, whose mean errors reached 10%), and the static one typically 7% (15, many measured at room temperature, whose mean errors reached 21%)."}, "notes": ["Perturbation theory here doesn't take r²SCAN with spin, so the electronic permittivity is HSE06's, on the same structure.", "The indices and the reflectance, at normal incidence, hold well below the gap and above the vibrations, and the polarisability is by Clausius and Mossotti's relation. A single permittivity is a mean over directions, and the single index and the reflectance follow from the mean electronic permittivity. The principal indices are listed lowest first, and the birefringence is their spread.", "Tensors have x along a and y in the plane of a and b, and a Born tensor is that of the atom at its site's listed position, with a row for each direction of the field. An element's sites are numbered in the structure's order.", "The listed frequencies are harmonic, at Γ and transverse, with each degenerate set given once. Stability away from Γ wasn't calculated.", "The remaining notes are on the crystal's structure and ground state.", "Without a U, the gap in r²SCAN+rVV10 of a compound with moments on an open d shell can be several times too narrow.", "r²SCAN+rVV10 can choose the wrong magnetic order, or give one to a crystal that really has none."], "values": {"static_permittivity": 6.84, "electronic_permittivity": 3.49, "ionic_permittivity": 3.34, "refractive_index": 1.87, "principal_refractive_indices": [1.817, 1.82, 1.965], "birefringence": 0.148, "reflectance_below_the_gap": 0.092, "electronic_polarisability_Å3_per_formula_unit": 6.33, "static_permittivity_tensor": [[7.74, 0, 0], [0, 6.69, 0], [0, 0, 6.08]], "electronic_permittivity_tensor": [[3.3, 0, 0], [0, 3.86, 0], [0, 0, 3.31]], "born_charges_e": [{"site": "Cu", "mean": 1.87, "tensor": [[1.39, 0, 0.48], [0, 2.42, 0], [0.02, 0, 1.81]]}, {"site": "Ge", "mean": 3.41, "tensor": [[3.73, 0, 0], [0, 3.58, 0], [0, 0, 2.93]]}, {"site": "O1", "mean": -1.9, "tensor": [[-1.43, 0, 0], [0, -2.6, 0], [0, 0, -1.69]]}, {"site": "O2", "mean": -1.69, "tensor": [[-1.85, 0, -0.74], [0, -1.7, 0], [-0.4, 0, -1.52]]}], "infrared_active_frequencies_cm-1": [59, 129, 161, 200, 281, 289, 318, 359, 532, 596, 716, 744, 805], "permittivity_that_each_adds": [0.0, 0.1, 0.09, 0.65, 0.31, 0.08, 0.49, 0.24, 0.62, 0.14, 0.23, 0.28, 0.12], "other_optical_frequencies_cm-1": [97, 109, 112, 183, 230, 329, 387, 409, 418, 525, 587, 714, 832, 853], "highest_polar_longitudinal_frequency_cm-1": 858}, "measured": ["The measured highest Raman-active phonon that isn't an LO mode is 880 cm⁻¹, at room temperature, by Raman spectroscopy, on a powder (Meibohm et al., arXiv:0903.3901, 2009).", "A measured frequency includes anharmonicity, which a harmonic one leaves out, and a mode that the measurement doesn't see can lie higher.", "Measured: electronic permittivity 3.5 (along x).", "Measured: electronic permittivity 3.5 (along x, axis labelled x in source).", "Measured: highest zone-centre phonon 880 cm⁻¹ (orthorhombic, powder, 300 K, FT-Raman spectroscopy).", "Measured: highest zone-centre phonon 890.9 cm⁻¹ (orthorhombic, non-dimerized, single crystal, inelastic neutron scattering)."], "structure": {"cell": {"a": 8.23, "b": 2.947, "c": 4.819}, "sites": [["Cu", "2a", 0, 0, 0], ["Ge", "2f", 0.25, 0.5, 0.4337], ["O", "2e", 0.25, 0, 0.6403], ["O", "4j", 0.0776, 0.5, 0.2222]], "relaxed_in": "r²SCAN+rVV10", "starting_structure": "a calculated one from the Materials Project"}, "ground_state": {"method": "r²SCAN+rVV10", "program": "our DFT code", "energy_above_hull_meV_per_atom": 61, "magnetic_order": "antiferromagnetic"}, "notes_on_the_results": {"notes": ["Of the 3.34 that the ions add to the mean permittivity, 0.65 comes from the vibration at 200 cm⁻¹ (kinetic energy 53% O and 43% Cu), 0.62 from that at 532 cm⁻¹ (73% O and 25% Cu) and 0.49 from that at 318 cm⁻¹ (58% O and 41% Cu). The polar vibrations' mean frequency, weighted by what each adds and taken over inverse squares, is 305 cm⁻¹. That leaves out those under 161 cm⁻¹, which together add only 0.10.", "The lowest optical vibration's kinetic energy is 62% Cu and 29% O, and the highest one's 86% O and 14% Ge.", "The structure's symmetry forbids piezoelectricity.", "For comparison, the crystal was relaxed again and calculated wholly in PBEsol, with a U of 7 eV on Cu, without dispersion forces. Its volume there is 3.2% larger. Its gap on the k-mesh is then 2.11 eV. That gives a mean electronic permittivity of 4.12 and a static one of 7.68, with the lowest vibration at 33 cm⁻¹. That relaxation, and any run in PBEsol with phonons or Berry phases, count in this record's times, but not in its values.", "The remaining notes are on the crystal's structure and ground state.", "The crystal's relaxation began in space group Pmna with 20 atoms in the primitive cell, and ended within 0.03 Å of the higher symmetry of space group Pmma.", "An estimate puts this formula's other structure higher. It rests on a stored DFT result in VASP's r²SCAN+rVV10, shifted by a fit to the scale of our DFT code's r²SCAN+rVV10. Only the shift depends on a structure that a learned potential relaxed."]}, "run_times": {"this_property": ["Our DFT code, r²SCAN+rVV10 finite-difference Γ-point phonons with their ground state (20 atoms, 72 k-points, spin-polarised): 2.7 min on 16 vCPUs (Intel Xeon).", "Our DFT code, r²SCAN+rVV10 single point with Berry-phase polarisation, 13 runs (20 atoms, 120 k-points, spin-polarised): 17 to 55 s each on 16 vCPUs, summing to 7.5 min.", "Our DFT code, HSE06 single point (20 atoms, 24 k-points, spin-polarised): 18 s on 16 vCPUs (AMD EPYC).", "Our DFT code, HSE06 DFPT permittivity and Born charges with their ground state (20 atoms, 24 k-points, further k-points of its own for the field's response, spin-polarised): 4.1 min on 32 vCPUs (Intel Xeon).", "Our DFT code, PBEsol+U single point, 4 runs (20 atoms, spin-polarised): from 11 s (24 k-points, light settings) to 26 s (54 k-points) on 4 vCPUs (Intel Xeon), summing to 64 s.", "Our DFT code, PBEsol+U search for the lowest filling of the orbitals, 2 runs (20 atoms, 12 k-points, spin-polarised, light settings): 9 to 15 s each on 4 vCPUs (Intel Xeon).", "Our DFT code, PBEsol+U relaxation, 2 runs (20 atoms, spin-polarised): 24 s (54 k-points, 9 steps) and 34 s (180 k-points, 2 steps) on 16 vCPUs (Intel Xeon).", "Our DFT code, PBEsol+U single point with band energies, 3 runs (20 atoms, 180 k-points, spin-polarised): from 16 s (bands at 22 k-points) to 27 s (bands at 69 k-points) on 16 vCPUs (Intel Xeon), summing to 61 s.", "Our DFT code, PBEsol+U DFPT Γ-point phonons, permittivity and Born charges with their ground state (20 atoms, 72 k-points, further k-points of its own for the field's response, spin-polarised): 80 s on 16 vCPUs (AMD EPYC).", "Together these used 6.0 vCPU-hours."]}}